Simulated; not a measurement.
{"formula": "NaBiZn2F8", "space_group": "Cmmm", "property": "Bader charges", "method": {"name": "r²SCAN, with Bader's analysis of the density", "program": "our DFT code", "known_error": "In our tests on over 100 crystals, our DFT code's and VASP's mean charges of an element differed by 0.01 e in the median, and by about 0.3 e at most, in perchlorates, where our DFT code's match a calculation with all the electrons."}, "notes": ["A Bader charge is not an oxidation state: in a salt it's usually smaller, and in an alloy it also counts how the atoms share the space.", "Our own script averages the atoms' charges, and gives any maximum of the density on a bond between two like atoms of a non-metal or metalloid to those atoms.", "The values leave out spin–orbit coupling.", "The remaining notes are on the crystal's structure and ground state.", "Without spin–orbit coupling, the gap in r²SCAN of a compound of Pb, Bi or Po can be far wider than the real one, as it is in PbTe and Bi₂Te₃.", "With spin–orbit coupling a gap in r²SCAN is usually too narrow, so it needn't be nearer the real one than the gap without."], "values": {"mean_charges_e": {"Na": 0.9, "Bi": 2.26, "Zn": 1.52, "F": -0.78}, "mean_basin_volumes_Å3": {"Na": 7.7, "Bi": 17.3, "Zn": 9.1, "F": 15.3}}, "structure": {"cell": {"a": 7.029, "b": 7.126, "c": 6.615}, "sites": [["Na", "2a", 0, 0, 0], ["Bi", "2d", 0, 0, 0.5], ["Zn", "4l", 0, 0.5, 0.2311], ["F", "4i", 0, 0.3164, 0], ["F", "4j", 0, 0.3213, 0.5], ["F", "8o", 0.2181, 0, 0.2515]], "relaxed_in": "r²SCAN", "starting_structure": "a calculated one from the Alexandria database"}, "ground_state": {"method": "r²SCAN", "program": "our DFT code", "energy_above_hull_meV_per_atom": 69, "magnetic_order": "none"}, "run_times": {"this_property": ["Our DFT code, r²SCAN single point with Bader charges (12 atoms, 256 k-points): 28 s on 4 vCPUs (Intel Xeon)."]}}